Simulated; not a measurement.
{"formula": "CdPt3O6", "space_group": "Cmmm", "property": "infrared spectrum", "method": {"name": "r²SCAN, from the harmonic vibrations at Γ and the Born charges", "program": "dft", "known_error": "In our tests of r²SCAN on 200 measured infrared and Raman lines of 41 crystals, half of the frequencies were within 1.6% and nine in ten within 7%, soft ones worst, but no intensity was compared with a measurement."}, "notes": ["By symmetry, the optical modes are 3Ag + 3B1g + B2g + 2B3g, seen in Raman spectra alone; 4B1u + 6B2u + 6B3u, seen in infrared spectra alone; and 2Au, seen in neither.", "Only a few kinds of bond are examined in naming a mode's motion, so it may also stretch others.", "The lines are at their harmonic, transverse frequencies. Stability away from Γ wasn't calculated. Intensities are areas, averaged over directions and for a mole of the formula as it's written. A relative one has the largest as 100, and is null where symmetry forbids the line. Brackets give the direction of the field that is absorbed. Only the main shares of the kinetic energy are given.", "The values leave out spin–orbit coupling.", "The remaining notes are on the crystal's structure and ground state.", "The gap of an oxide of Zn, Cd, In or tetravalent Sn in r²SCAN is often half the real one."], "values": {"infrared_active_lines": 16, "strongest_line_cm-1": 612, "its_intensity_km_per_mol": 1513, "total_intensity_km_per_mol": 3725, "highest_polar_longitudinal_frequency_cm-1": 695, "lines": [{"frequency_cm-1": 104, "symmetry": "B3u (∥ a)", "relative_intensity": 3, "raman_active": false, "kinetic_energy": "Cd 73%, Pt 25%"}, {"frequency_cm-1": 108, "symmetry": "B1u (∥ c)", "relative_intensity": 4, "raman_active": false, "kinetic_energy": "Cd 72%, Pt 25%"}, {"frequency_cm-1": 126, "symmetry": "B2u (∥ b)", "relative_intensity": 4, "raman_active": false, "kinetic_energy": "Pt 51%, Cd 46%"}, {"frequency_cm-1": 127, "symmetry": "Au", "relative_intensity": null, "raman_active": false, "kinetic_energy": "Pt 92%"}, {"frequency_cm-1": 145, "symmetry": "B1u (∥ c)", "relative_intensity": 3, "raman_active": false, "kinetic_energy": "Pt 89%"}, {"frequency_cm-1": 160, "symmetry": "B3u (∥ a)", "relative_intensity": 0, "raman_active": false, "kinetic_energy": "Pt 87%"}, {"frequency_cm-1": 204, "symmetry": "B3u (∥ a)", "relative_intensity": 0, "raman_active": false, "kinetic_energy": "Pt 88%"}, {"frequency_cm-1": 223, "symmetry": "B2u (∥ b)", "relative_intensity": 1, "raman_active": false, "kinetic_energy": "Pt 58%, Cd 36%"}, {"frequency_cm-1": 232, "symmetry": "B2u (∥ b)", "relative_intensity": 1, "raman_active": false, "kinetic_energy": "Pt 96%"}, {"frequency_cm-1": 283, "symmetry": "B3g", "relative_intensity": null, "raman_active": true, "kinetic_energy": "O 100%"}, {"frequency_cm-1": 326, "symmetry": "B1g", "relative_intensity": null, "raman_active": true, "kinetic_energy": "O 100%"}, {"frequency_cm-1": 374, "symmetry": "B1u (∥ c)", "relative_intensity": 9, "raman_active": false, "kinetic_energy": "O 94%"}, {"frequency_cm-1": 374, "symmetry": "Ag", "relative_intensity": null, "raman_active": true, "kinetic_energy": "O 100%"}, {"frequency_cm-1": 458, "symmetry": "B2u (∥ b)", "relative_intensity": 0, "raman_active": false, "kinetic_energy": "O 96%"}, {"frequency_cm-1": 504, "symmetry": "Ag", "relative_intensity": null, "raman_active": true, "kinetic_energy": "O 100%"}, {"frequency_cm-1": 509, "symmetry": "B3u (∥ a)", "relative_intensity": 4, "raman_active": false, "kinetic_energy": "O 88%"}, {"frequency_cm-1": 517, "symmetry": "B3g", "relative_intensity": null, "raman_active": true, "kinetic_energy": "O 100%", "motion": "stretches Pt–O"}, {"frequency_cm-1": 527, "symmetry": "B2g", "relative_intensity": null, "raman_active": true, "kinetic_energy": "O 100%", "motion": "stretches Pt–O"}, {"frequency_cm-1": 573, "symmetry": "B2u (∥ b)", "relative_intensity": 14, "raman_active": false, "kinetic_energy": "O 89%"}, {"frequency_cm-1": 603, "symmetry": "Au", "relative_intensity": null, "raman_active": false, "kinetic_energy": "O 92%", "motion": "stretches Pt–O"}, {"frequency_cm-1": 612, "symmetry": "B1u (∥ c)", "relative_intensity": 100, "raman_active": false, "kinetic_energy": "O 90%", "motion": "stretches Pt–O"}, {"frequency_cm-1": 633, "symmetry": "B3u (∥ a)", "relative_intensity": 78, "raman_active": false, "kinetic_energy": "O 93%", "motion": "stretches Pt–O"}, {"frequency_cm-1": 651, "symmetry": "B1g", "relative_intensity": null, "raman_active": true, "kinetic_energy": "O 100%", "motion": "stretches Pt–O"}, {"frequency_cm-1": 670, "symmetry": "B2u (∥ b)", "relative_intensity": 21, "raman_active": false, "kinetic_energy": "O 93%", "motion": "stretches Pt–O"}, {"frequency_cm-1": 675, "symmetry": "B1g", "relative_intensity": null, "raman_active": true, "kinetic_energy": "O 100%", "motion": "stretches Pt–O"}, {"frequency_cm-1": 689, "symmetry": "B3u (∥ a)", "relative_intensity": 4, "raman_active": false, "kinetic_energy": "O 93%", "motion": "stretches Pt–O"}, {"frequency_cm-1": 690, "symmetry": "Ag", "relative_intensity": null, "raman_active": true, "kinetic_energy": "O 100%", "motion": "stretches Pt–O"}]}, "structure": {"cell": {"a": 7.224, "b": 10.195, "c": 3.188}, "sites": [["Cd", "2a", 0, 0, 0], ["Pt", "2b", 0.5, 0, 0], ["Pt", "4f", 0.25, 0.25, 0.5], ["O", "4j", 0, 0.1624, 0.5], ["O", "8p", 0.2061, 0.3705, 0]], "relaxed_in": "r²SCAN", "starting_structure": "a calculated one from the Materials Project"}, "ground_state": {"method": "r²SCAN", "program": "dft", "energy_above_hull_meV_per_atom": 0, "magnetic_order": "none"}, "notes_on_the_results": {"notes": ["The Born charges, as means over directions and each element's atoms, are 2.51 for Cd, 2.08 for Pt and −1.46 for O. A line's dipole needn't follow from the mean Born charges, since their principal values run from 2.15 to 3.22 for Cd, from −1.36 to 5.14 for Pt and from −2.96 to −0.36 for O."]}, "run_times": {"this_property": ["r²SCAN DFPT Γ-point phonons, permittivity and Born charges with their ground state (10 atoms, 300 k-points, 684-point k-mesh for the density and further k-points of its own for the field's response): 73 s on 16 vCPUs (AMD EPYC)."]}}